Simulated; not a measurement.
{"material": "ScAg on InGaAs₂(110)", "family": "metallic compounds on III–V and II–VI semiconductors", "design": {"semiconductor": "InGaAs2", "face": "(110)", "contact": "ScAg"}, "name": "ScAg on InGaAs₂(110)", "semiconductor": "InGaAs2", "semiconductor_face": "(110)", "contact": "ScAg", "contact_structure": "relaxed from COD 1509537", "contact_space_group": "Pm-3m", "spin": "none, so any magnetic order is left out", "terminating_element": null, "segregated_element": null, "method": "Periodic cells of alternating semiconductor and contact, each with two interfaces and its own orientation of the contact, which takes the strain. The learned potential PET-MAD chose each cell's endings and arrangement. Our DFT code then relaxed all but the semiconductor's middle in r²SCAN (PAW, 480 eV). A barrier joins r²SCAN's Fermi level to the bulk's HSE06 band edges through the electrostatic potential in that middle, with spin–orbit coupling in the valence edge. It and the interface energy are means of the cell's two interfaces. The interface energy is against the bulk semiconductor and the strained contact, whose strain energy is the learned potential's, at the chemical potentials given, which are in the middle of any range that is left free, and against the pure element for any added atoms. That with no reservoir has each cell at the potentials that favour it least, of those that the two crystals allow with the difference between the two mixed elements held as given. A relaxation has settled once its forces are under 0.12 eV/Å and the next step promises under 0.03 eV, or once they are under 0.35 eV/Å and two steps have gained under 0.03 eV.", "check_against_measurements": {"summary": "This method failed its comparison with measurements on such contacts. Against 47 published barriers of cleanly laid contacts on III–V crystals, nearly all pure metals and two on an antimony-covered face, it was 0.30 eV off (root mean square), and 0.19 eV too low on average. The difference between two contacts on one crystal was 0.22 eV off, which is worse than the 0.17 eV of predicting none, though the difference between two semiconductors under one metal did beat that. These compounds, the ordered alloys and interface energies are unchecked. So these values are this method's, and aren't known to be a real contact's.", "properties": {}}, "notes": ["arsenic's chemical potential is against its layers as r²SCAN relaxed them, which lie much further apart than in grey arsenic", "every interface is clean and at 0 K; the search lets the outer 3 to 4 Å of each crystal mix, which for a reactive metal can take up most or all of the contact, as that may be only 11 Å thick", "the search is short and can miss the lowest arrangement, and the barriers have no image lowering or band bending", "the k-mesh is shifted to leave out the zone's centre, so states at a band's very edge aren't sampled; a negative barrier means that the Fermi level lies in the band, and its size is rough", "VASP supplied the band edges' small steps from the k-mesh to the true extrema, and the spin–orbit shift", "the two mixed elements' chemical potentials differ as the energies of formation of InAs and GaAs do, or as nearly as the contact allows", "InGaAs₂ is an ordered crystal, which stands for the alloy with equal parts"], "caution": "Some of these results are doubtful; see the notes after them.", "electron_barrier_eV": -0.15, "hole_barrier_eV": 0.67, "hse06_band_gap_eV": 0.52, "interface_energy_J_per_m2": -1.08, "interface_energy_with_no_reservoir_J_per_m2": -0.72, "values_are": "means over the cells", "cells_without_a_result": 0, "barrier_standard_error_eV": 0.17, "barrier_standard_error_is": "from the difference between a cell's two interfaces", "chemical_potentials_against_the_elements_eV": {"In": -0.36, "Ga": -0.49, "As": -0.36, "Sc": -0.29, "Ag": -0.29}, "cells": [{"contact_face": "(100)", "contact_strains_percent": [5.9, -0.4], "area_angstrom2": 73.8, "formula": "Ag24As39Ga17In18Sc33", "electron_barrier_eV": -0.21, "hole_barrier_eV": 0.73, "interface_energy_J_per_m2": -1.17, "rough_electron_barriers_at_the_semiconductors_upper_and_lower_faces_from_the_field_in_its_middle_eV": [-0.09, -0.34], "depth_of_the_deepest_atom_whose_bonding_differs_from_the_bulks_angstrom": 4.0, "k_mesh": [4, 4, 1], "largest_force_eV_per_angstrom": 0.114, "relaxation_settled": true, "thickest_mixed_layer_angstrom": 3.3, "contact_atoms": 57, "contact_atoms_over_3.6_angstrom_from_the_semiconductors": 30, "structure_from_the_learned_potential": {"lattice_angstrom": [[4.154, 5.92, 0.0], [-8.308, 5.92, 0.0], [2.6, -2.058, 40.774]], "species": ["Ag", "Ag", "Ag", "Ag", "Ag", "Ag", "Sc", "Sc", "Sc", "Sc", "Sc", "Sc", "As", "As", "As", "Ga", "As", "As", "Sc", "In", "Sc", "As", "In", "In", "Ga", "Ga", "As", "As", "Ga", "As", "As", "In", "As", "In", "As", "In", "Ga", "As", "Ga", "As", "Ga", "As", "As", "In", "As", "In", "As", "In", "Ga", "As", "Ga", "As", "Ga", "As", "As", "In", "As", "In", "As", "In", "Ga", "As", "Ga", "As", "Ga", "As", "As", "As", "As", "In", "In", "In", "Ga", "Ga", "Ga", "As", "As", "As", "In", "As", "In", "Sc", "In", "Sc", "As", "As", "As", "As", "Ga", "Sc", "Sc", "Sc", "Sc", "Sc", "As", "Ag", "Ag", "Ag", "Ag", "Ag", "Ag", "Sc", "Sc", "Sc", "Sc", "Sc", "Sc", "Ag", "Ag", "Ag", "Ag", "Ag", "Ag", "Sc", "Sc", "Sc", "Sc", "Sc", "Sc", "Ag", "Ag", "Ag", "Ag", "Ag", "Ag", "Sc", "Sc", "Sc", "Sc", "Sc", "Sc"], "cartesian_positions_angstrom": [[-2.648, 7.829, -14.653], [-5.372, 9.739, -14.548], [0.339, 5.854, -14.522], [-1.94, 2.78, -14.449], [-4.62, 4.85, -14.49], [-7.395, 6.893, -14.363], [-2.12, 5.423, -12.961], [-0.332, 8.239, -12.842], [-2.857, 10.258, -12.724], [-4.756, 7.329, -12.534], [0.436, 3.353, -12.347], [2.524, 6.411, -12.392], [-5.354, 9.807, -11.855], [-7.265, 6.687, -11.543], [-2.186, 3.108, -11.462], [-4.288, 4.794, -11.384], [0.034, 5.898, -11.359], [-2.442, 8.223, -11.058], [-2.317, 5.978, -9.698], [-6.503, 8.564, -9.605], [0.369, 7.914, -9.504], [-4.568, 4.458, -8.944], [-3.159, 10.442, -9.441], [-0.819, 3.488, -8.944], [-0.199, 5.758, -7.332], [-4.12, 11.77, -7.288], [2.096, 7.265, -7.469], [-2.07, 7.45, -7.437], [-4.126, 6.037, -7.118], [-6.192, 7.334, -7.294], [-4.154, 4.557, -5.193], [-2.077, 8.88, -5.193], [-4.154, 10.478, -5.193], [-6.231, 8.88, -5.193], [0.0, 4.557, -5.193], [-2.077, 2.96, -5.193], [-4.154, 5.92, -3.116], [-2.077, 7.283, -3.116], [-8.308, 5.92, -3.116], [-6.231, 7.283, -3.116], [0.0, 5.92, -3.116], [2.077, 7.283, -3.116], [-4.154, 4.557, -1.038], [-2.077, 8.88, -1.038], [-4.154, 10.478, -1.038], [-6.231, 8.88, -1.038], [0.0, 4.557, -1.038], [-2.077, 2.96, -1.038], [-4.154, 5.92, 1.038], [-2.077, 7.283, 1.038], [-8.308, 5.92, 1.038], [-6.231, 7.283, 1.038], [0.0, 5.92, 1.038], [2.077, 7.283, 1.038], [-4.154, 4.557, 3.116], [-2.077, 8.88, 3.116], [-4.154, 10.478, 3.116], [-6.231, 8.88, 3.116], [0.0, 4.557, 3.116], [-2.077, 2.96, 3.116], [-4.154, 5.92, 5.193], [-2.077, 7.283, 5.193], [-8.308, 5.92, 5.193], [-6.231, 7.283, 5.193], [0.0, 5.92, 5.193], [2.077, 7.283, 5.193], [-0.01, 4.454, 7.159], [-4.137, 4.547, 7.248], [-4.149, 10.5, 7.27], [-2.077, 8.899, 7.261], [-6.196, 8.864, 7.31], [-2.1, 2.866, 7.363], [-0.05, 5.871, 9.108], [-4.219, 6.047, 9.165], [-4.142, 11.86, 9.331], [-2.042, 7.342, 9.369], [-6.26, 7.394, 9.509], [1.999, 7.253, 9.623], [-0.745, 4.119, 11.161], [-3.854, 10.358, 11.305], [-3.578, 5.101, 11.534], [-1.591, 8.496, 11.736], [-6.004, 8.705, 11.892], [2.372, 6.15, 12.127], [-0.215, 6.262, 12.836], [-3.46, 7.504, 13.162], [-1.402, 2.67, 13.4], [-4.922, 4.186, 13.827], [0.542, 1.196, 13.745], [-3.522, 10.227, 14.01], [0.765, 4.014, 14.355], [-2.296, 5.214, 14.288], [0.47, 7.774, 14.795], [-5.286, 6.83, 14.741], [2.667, 5.726, 15.122], [-2.681, 7.708, 16.26], [-1.833, 3.129, 16.548], [-5.38, 9.293, 16.42], [-4.65, 4.531, 16.459], [-7.556, 6.931, 16.482], [-0.297, 5.635, 16.608], [2.36, 6.254, 17.8], [-3.033, 10.179, 17.86], [-0.269, 8.144, 18.099], [0.513, 3.289, 18.12], [-5.137, 7.121, 18.082], [-2.494, 5.332, 18.105], [-1.96, 2.814, 19.688], [-7.722, 6.613, 19.549], [-4.903, 4.638, 19.689], [-0.016, 5.674, 19.696], [-5.356, 9.792, 19.572], [-2.73, 7.856, 19.708], [2.412, 6.229, 21.28], [-3.076, 10.214, 21.356], [-0.306, 8.189, 21.381], [0.44, 3.241, 21.345], [-5.182, 7.23, 21.309], [-2.427, 5.27, 21.337], [-2.005, 2.807, 22.967], [-7.617, 6.697, 22.987], [-4.823, 4.796, 22.981], [-0.014, 5.708, 22.992], [-5.44, 9.696, 22.99], [-2.796, 7.721, 23.052], [2.447, 6.235, 24.62], [-3.016, 10.194, 24.721], [-0.308, 8.236, 24.655], [0.407, 3.262, 24.618], [-5.223, 7.22, 24.713], [-2.447, 5.22, 24.682]]}, "structure_relaxed_in_r2scan": {"lattice_angstrom": [[4.154, 5.92, 0.0], [-8.308, 5.92, 0.0], [2.605, -2.062, 40.627]], "species": ["Ag", "Ag", "Ag", "Ag", "Ag", "Ag", "Sc", "Sc", "Sc", "Sc", "Sc", "Sc", "As", "As", "As", "Ga", "As", "As", "Sc", "In", "Sc", "As", "In", "In", "Ga", "Ga", "As", "As", "Ga", "As", "As", "In", "As", "In", "As", "In", "Ga", "As", "Ga", "As", "Ga", "As", "As", "In", "As", "In", "As", "In", "Ga", "As", "Ga", "As", "Ga", "As", "As", "In", "As", "In", "As", "In", "Ga", "As", "Ga", "As", "Ga", "As", "As", "As", "As", "In", "In", "In", "Ga", "Ga", "Ga", "As", "As", "As", "In", "As", "In", "Sc", "In", "Sc", "As", "As", "As", "As", "Ga", "Sc", "Sc", "Sc", "Sc", "Sc", "As", "Ag", "Ag", "Ag", "Ag", "Ag", "Ag", "Sc", "Sc", "Sc", "Sc", "Sc", "Sc", "Ag", "Ag", "Ag", "Ag", "Ag", "Ag", "Sc", "Sc", "Sc", "Sc", "Sc", "Sc", "Ag", "Ag", "Ag", "Ag", "Ag", "Ag", "Sc", "Sc", "Sc", "Sc", "Sc", "Sc"], "cartesian_positions_angstrom": [[-2.655, 7.767, -14.637], [-5.386, 9.766, -14.515], [0.361, 5.848, -14.505], [-1.979, 2.762, -14.419], [-4.572, 4.85, -14.456], [-7.422, 6.89, -14.329], [-2.09, 5.396, -12.989], [-0.354, 8.205, -12.847], [-2.834, 10.251, -12.766], [-4.734, 7.322, -12.538], [0.472, 3.358, -12.413], [2.53, 6.385, -12.411], [-5.318, 9.791, -11.8], [-7.264, 6.695, -11.536], [-2.15, 3.092, -11.494], [-4.292, 4.789, -11.402], [0.015, 5.888, -11.303], [-2.397, 8.32, -10.992], [-2.338, 6.006, -9.698], [-6.467, 8.603, -9.578], [0.402, 7.966, -9.522], [-4.604, 4.486, -8.941], [-3.235, 10.502, -9.472], [-0.8, 3.487, -8.943], [-0.215, 5.75, -7.346], [-4.138, 11.794, -7.297], [2.076, 7.276, -7.447], [-2.066, 7.45, -7.429], [-4.121, 6.05, -7.114], [-6.198, 7.328, -7.274], [-4.154, 4.557, -5.193], [-2.077, 8.88, -5.193], [-4.154, 10.478, -5.193], [-6.231, 8.88, -5.193], [0.0, 4.557, -5.193], [-2.077, 2.96, -5.193], [-4.154, 5.92, -3.116], [-2.077, 7.283, -3.116], [-8.308, 5.92, -3.116], [-6.231, 7.283, -3.116], [0.0, 5.92, -3.116], [2.077, 7.283, -3.116], [-4.154, 4.557, -1.038], [-2.077, 8.88, -1.038], [-4.154, 10.478, -1.038], [-6.231, 8.88, -1.038], [0.0, 4.557, -1.038], [-2.077, 2.96, -1.038], [-4.154, 5.92, 1.038], [-2.077, 7.283, 1.038], [-8.308, 5.92, 1.038], [-6.231, 7.283, 1.038], [0.0, 5.92, 1.038], [2.077, 7.283, 1.038], [-4.154, 4.557, 3.116], [-2.077, 8.88, 3.116], [-4.154, 10.478, 3.116], [-6.231, 8.88, 3.116], [0.0, 4.557, 3.116], [-2.077, 2.96, 3.116], [-4.154, 5.92, 5.193], [-2.077, 7.283, 5.193], [-8.308, 5.92, 5.193], [-6.231, 7.283, 5.193], [0.0, 5.92, 5.193], [2.077, 7.283, 5.193], [-0.016, 4.454, 7.137], [-4.14, 4.544, 7.233], [-4.146, 10.505, 7.273], [-2.079, 8.894, 7.279], [-6.201, 8.87, 7.322], [-2.1, 2.864, 7.381], [-0.053, 5.861, 9.115], [-4.223, 6.017, 9.195], [-4.14, 11.875, 9.348], [-2.038, 7.325, 9.371], [-6.258, 7.401, 9.503], [2.006, 7.241, 9.612], [-0.691, 4.174, 11.169], [-3.857, 10.413, 11.355], [-3.562, 5.111, 11.566], [-1.669, 8.595, 11.724], [-5.991, 8.706, 11.909], [2.335, 6.12, 12.149], [-0.264, 6.299, 12.884], [-3.514, 7.546, 13.135], [-1.395, 2.675, 13.31], [-4.918, 4.182, 13.83], [0.552, 1.183, 13.81], [-3.485, 10.218, 14.124], [0.71, 4.004, 14.386], [-2.327, 5.22, 14.327], [0.515, 7.799, 14.817], [-5.269, 6.852, 14.764], [2.658, 5.757, 15.071], [-2.702, 7.706, 16.312], [-1.813, 3.111, 16.554], [-5.359, 9.351, 16.437], [-4.682, 4.526, 16.472], [-7.553, 6.865, 16.519], [-0.272, 5.633, 16.596], [2.346, 6.242, 17.821], [-3.021, 10.17, 17.923], [-0.268, 8.147, 18.103], [0.509, 3.279, 18.145], [-5.142, 7.139, 18.073], [-2.485, 5.313, 18.057], [-1.964, 2.822, 19.679], [-7.7, 6.621, 19.555], [-4.854, 4.659, 19.708], [-0.03, 5.678, 19.702], [-5.365, 9.774, 19.563], [-2.724, 7.786, 19.729], [2.415, 6.224, 21.255], [-3.066, 10.186, 21.33], [-0.298, 8.188, 21.358], [0.442, 3.242, 21.344], [-5.201, 7.227, 21.319], [-2.415, 5.259, 21.318], [-2.008, 2.794, 22.91], [-7.629, 6.658, 22.946], [-4.814, 4.785, 22.928], [-0.021, 5.714, 22.92], [-5.413, 9.708, 22.957], [-2.789, 7.701, 22.989], [2.428, 6.242, 24.546], [-2.992, 10.186, 24.648], [-0.308, 8.229, 24.587], [0.425, 3.241, 24.514], [-5.229, 7.205, 24.645], [-2.458, 5.212, 24.612]]}}, {"contact_face": "(110)", "contact_strains_percent": [0.1, -0.7], "area_angstrom2": 49.2, "formula": "Ag15As26Ga11In14Sc20", "electron_barrier_eV": -0.08, "hole_barrier_eV": 0.6, "interface_energy_J_per_m2": -0.99, "rough_electron_barriers_at_the_semiconductors_upper_and_lower_faces_from_the_field_in_its_middle_eV": [0.24, -0.41], "depth_of_the_deepest_atom_whose_bonding_differs_from_the_bulks_angstrom": 3.8, "k_mesh": [4, 4, 1], "largest_force_eV_per_angstrom": 0.105, "relaxation_settled": true, "thickest_mixed_layer_angstrom": 3.3, "contact_atoms": 35, "contact_atoms_over_3.6_angstrom_from_the_semiconductors": 14, "structure_from_the_learned_potential": {"lattice_angstrom": [[0.0, 5.92, 0.0], [-8.308, 0.0, 0.0], [-0.507, 1.188, 40.44]], "species": ["Ag", "Ag", "Sc", "Sc", "Sc", "Ag", "As", "As", "In", "Ag", "Sc", "Sc", "Sc", "In", "Ga", "As", "As", "Sc", "As", "As", "In", "In", "Ga", "Ga", "As", "As", "As", "In", "As", "In", "Ga", "As", "Ga", "As", "As", "In", "As", "In", "Ga", "As", "Ga", "As", "As", "In", "As", "In", "Ga", "As", "Ga", "As", "As", "In", "As", "In", "Ga", "As", "Ga", "As", "Sc", "As", "In", "Sc", "Sc", "Sc", "In", "Ag", "Ag", "As", "Ag", "Ag", "Sc", "Sc", "Ag", "Sc", "Sc", "Sc", "Sc", "Ag", "Ag", "Ag", "Sc", "Sc", "Sc", "Ag", "Ag", "Ag"], "cartesian_positions_angstrom": [[-3.75, 5.763, -17.116], [-6.579, 3.638, -17.135], [-0.974, 4.512, -17.09], [-6.557, 0.679, -16.879], [-3.701, 2.826, -16.787], [-1.006, 1.405, -16.682], [-1.798, 3.263, -14.865], [-5.124, 1.628, -14.837], [-5.46, 4.639, -14.679], [-8.118, 5.363, -14.59], [-2.657, 6.136, -14.355], [-7.752, 2.225, -13.735], [-3.765, 2.979, -12.865], [-0.999, 4.549, -12.148], [-3.618, 5.698, -11.708], [-1.747, 1.549, -11.74], [-6.033, 1.916, -11.662], [-6.362, 4.979, -11.506], [-4.218, 4.634, -9.413], [-8.262, 4.636, -9.425], [-2.098, 2.955, -9.444], [-6.317, 2.818, -9.239], [-4.105, 5.907, -7.264], [-0.021, 5.891, -7.27], [-2.067, 1.384, -7.326], [-6.214, 1.281, -7.203], [-4.154, 4.557, -5.193], [-6.231, 2.96, -5.193], [-8.308, 4.557, -5.193], [-2.077, 2.96, -5.193], [-4.154, 0.0, -3.116], [-6.231, 1.363, -3.116], [-8.308, 0.0, -3.116], [-2.077, 1.363, -3.116], [-4.154, 4.557, -1.038], [-6.231, 2.96, -1.038], [-8.308, 4.557, -1.038], [-2.077, 2.96, -1.038], [-4.154, 0.0, 1.038], [-6.231, 1.363, 1.038], [-8.308, 0.0, 1.038], [-2.077, 1.363, 1.038], [-4.154, 4.557, 3.116], [-6.231, 2.96, 3.116], [-8.308, 4.557, 3.116], [-2.077, 2.96, 3.116], [-4.154, 0.0, 5.193], [-6.231, 1.363, 5.193], [-8.308, 0.0, 5.193], [-2.077, 1.363, 5.193], [-4.208, 4.422, 7.058], [-1.972, 3.016, 7.253], [-8.192, 4.6, 7.455], [-6.166, 2.643, 7.564], [-4.669, 6.144, 8.628], [-2.56, 1.518, 9.38], [-0.839, 5.718, 9.58], [-4.914, 4.616, 10.732], [-5.007, 1.752, 10.808], [-7.677, 1.448, 11.146], [-2.152, 3.674, 11.147], [-7.485, 4.478, 11.473], [-4.356, 4.404, 13.356], [-7.128, 1.59, 13.697], [-4.171, 1.419, 13.711], [-1.735, 2.985, 13.847], [-1.609, 5.935, 14.107], [-7.002, 4.572, 14.087], [-5.573, 2.812, 16.051], [-2.999, 4.613, 16.213], [-5.627, 5.816, 16.207], [-0.184, 3.939, 16.193], [-0.034, 1.058, 16.366], [-2.817, 1.72, 16.275], [-4.284, 3.778, 18.612], [-1.502, 5.791, 18.677], [-6.975, 1.941, 18.628], [-4.252, 0.811, 18.692], [-1.477, 2.84, 18.599], [-7.056, 4.89, 18.606], [-2.847, 1.919, 21.103], [-0.123, 3.771, 21.045], [-5.667, 5.818, 21.03], [-2.96, 4.836, 21.0], [-0.07, 0.859, 21.037], [-5.607, 2.885, 21.221]]}, "structure_relaxed_in_r2scan": {"lattice_angstrom": [[0.0, 5.92, 0.0], [-8.308, 0.0, 0.0], [-0.531, 1.223, 40.443]], "species": ["Ag", "Ag", "Sc", "Sc", "Sc", "Ag", "As", "As", "In", "Ag", "Sc", "Sc", "Sc", "In", "Ga", "As", "As", "Sc", "As", "As", "In", "In", "Ga", "Ga", "As", "As", "As", "In", "As", "In", "Ga", "As", "Ga", "As", "As", "In", "As", "In", "Ga", "As", "Ga", "As", "As", "In", "As", "In", "Ga", "As", "Ga", "As", "As", "In", "As", "In", "Ga", "As", "Ga", "As", "Sc", "As", "In", "Sc", "Sc", "Sc", "In", "Ag", "Ag", "As", "Ag", "Ag", "Sc", "Sc", "Ag", "Sc", "Sc", "Sc", "Sc", "Ag", "Ag", "Ag", "Sc", "Sc", "Sc", "Ag", "Ag", "Ag"], "cartesian_positions_angstrom": [[-3.739, 5.694, -17.191], [-6.524, 3.676, -17.216], [-0.929, 4.512, -17.088], [-6.535, 0.701, -16.895], [-3.695, 2.759, -16.776], [-0.994, 1.364, -16.581], [-1.819, 3.312, -14.877], [-5.172, 1.632, -14.792], [-5.466, 4.589, -14.725], [-8.104, 5.378, -14.56], [-2.748, 6.024, -14.402], [-7.749, 2.282, -13.783], [-3.775, 2.974, -12.869], [-1.013, 4.588, -12.118], [-3.603, 5.713, -11.658], [-1.707, 1.572, -11.748], [-6.073, 1.909, -11.651], [-6.331, 4.939, -11.592], [-4.199, 4.613, -9.383], [-8.258, 4.631, -9.419], [-2.075, 2.954, -9.435], [-6.311, 2.851, -9.235], [-4.121, 5.902, -7.268], [-0.03, 5.892, -7.279], [-2.077, 1.379, -7.315], [-6.227, 1.289, -7.207], [-4.154, 4.557, -5.193], [-6.231, 2.96, -5.193], [-8.308, 4.557, -5.193], [-2.077, 2.96, -5.193], [-4.154, 0.0, -3.116], [-6.231, 1.363, -3.116], [-8.308, 0.0, -3.116], [-2.077, 1.363, -3.116], [-4.154, 4.557, -1.038], [-6.231, 2.96, -1.038], [-8.308, 4.557, -1.038], [-2.077, 2.96, -1.038], [-4.154, 0.0, 1.038], [-6.231, 1.363, 1.038], [-8.308, 0.0, 1.038], [-2.077, 1.363, 1.038], [-4.154, 4.557, 3.116], [-6.231, 2.96, 3.116], [-8.308, 4.557, 3.116], [-2.077, 2.96, 3.116], [-4.154, 0.0, 5.193], [-6.231, 1.363, 5.193], [-8.308, 0.0, 5.193], [-2.077, 1.363, 5.193], [-4.236, 4.395, 7.039], [-1.989, 3.024, 7.26], [-8.191, 4.594, 7.415], [-6.182, 2.605, 7.622], [-4.654, 6.116, 8.626], [-2.554, 1.511, 9.375], [-0.83, 5.698, 9.588], [-4.903, 4.571, 10.727], [-5.041, 1.726, 10.8], [-7.671, 1.383, 11.14], [-2.183, 3.626, 11.165], [-7.474, 4.442, 11.487], [-4.316, 4.438, 13.385], [-7.199, 1.535, 13.712], [-4.206, 1.45, 13.657], [-1.735, 3.009, 13.889], [-1.647, 5.994, 14.091], [-6.93, 4.559, 14.076], [-5.574, 2.832, 16.002], [-3.046, 4.669, 16.187], [-5.66, 5.845, 16.226], [-0.189, 3.973, 16.144], [-0.038, 1.09, 16.388], [-2.834, 1.77, 16.244], [-4.29, 3.845, 18.588], [-1.524, 5.813, 18.658], [-6.968, 1.987, 18.59], [-4.221, 0.872, 18.721], [-1.45, 2.858, 18.589], [-7.121, 4.939, 18.607], [-2.824, 1.964, 21.146], [-0.126, 3.791, 21.051], [-5.669, 5.825, 20.991], [-2.979, 4.9, 20.973], [-0.054, 0.85, 20.957], [-5.584, 2.884, 21.235]]}}], "notes_on_the_results": {"notes": ["in cell 1 the two interfaces together are rich in the semiconductor's anions, as the search could choose among a face's endings and add atoms; a real contact with fewer to draw on could have another barrier", "at electron barriers under 0.17 eV the Fermi level is inside r²SCAN's own conduction band, whose electrons may hold the barrier up", "in all of its cells the two crystals have mixed, so the interface isn't abrupt: the barrier there is that of the mixed layer found, and not of the contact's own crystal and face, and the interface energy includes the heat of that reaction, as far as this thin cell and short search let it go", "the search could add or remove atoms at the chemical potentials given, as if from a reservoir, and the interface energy includes what that gained; had the two crystals been their only source, with pure elements left over or the alloy's proportions shifted, the same cells would give −0.72 J/m², or less if those elements reacted in turn", "the calculated gap is 0.2 to 0.4 eV narrower than the measured one"]}, "run_times": ["structure search with the learned potential PET-MAD, 2 runs (86 to 131 atoms): 458 to 606 s each on 16 vCPUs (AMD EPYC).", "r²SCAN relaxation in our DFT code, 2 runs (86 to 131 atoms): 106 to 177 s each on 16 vCPUs (AMD EPYC, Intel Xeon).", "r²SCAN single point in our DFT code (131 atoms): 353 s on 60 vCPUs (AMD EPYC).", "r²SCAN single point in our DFT code (86 atoms): 87 s on 16 vCPUs (AMD EPYC)."]}